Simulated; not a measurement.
{"formula": "ScV4Ru5", "space_group": "P4/mmm", "property": "magnetocrystalline anisotropy and orbital moments", "method": {"name": "r²SCAN with spin–orbit coupling, in the projected form, by second variation, summed by tetrahedra", "program": "dft", "known_error": "On 20 ferromagnetic metals in our tests, given their measured structures and orders, it had the measured easy direction for 16 and the anisotropy constant within a factor of two for 10, but another order can reverse its sign. r²SCAN has no unique form for spins that can tilt. On 60 random magnets with small cells, in the DFT code but with smearing, older PAW data and coarser k-meshes, the spin–orbit part in its multicollinear form, which we trust less, differed from the projected form's by a median of 21%, and had the other sign for 6. In the projected form, second variation came within 10% of self-consistent runs for 56 of the 58 of those that had both."}, "notes": ["The anisotropy is for 0 K, and includes the dipolar energy. We haven't tested the orbital moments against measurements.", "The remaining notes are on the crystal's structure and ground state.", "r²SCAN can give a metal moments that are too large, or that the real one lacks, and can choose the wrong order."], "caution": "The crystal's structure or ground state is in some doubt; see the notes after the results.", "values": {"anisotropy_constant_MJ_per_m3": 0.074, "anisotropy_energy_meV_per_magnetic_atom": 0.016, "easy_axis": "c", "direction_is_clear_of_the_k_point_error": false, "orbital_moments_μB": {"spins along c": {"V1": -0.011, "V2": -0.005, "Ru1": 0.012, "Ru2": 0.009, "Ru3": 0.013}, "spins along a": {"V1": -0.005, "V2": 0.001, "Ru1": 0.01, "Ru2": 0.009, "Ru3": 0.012}}}, "structure": {"cell": {"a": 3.021, "c": 15.287}, "sites": [["Sc", "1a", 0, 0, 0], ["V", "2g", 0, 0, 0.2058], ["V", "2g", 0, 0, 0.4022], ["Ru", "1d", 0.5, 0.5, 0.5], ["Ru", "2h", 0.5, 0.5, 0.1148], ["Ru", "2h", 0.5, 0.5, 0.3082]], "relaxed_in": "r²SCAN", "starting_structure": "a calculated one from the Alexandria database"}, "ground_state": {"method": "r²SCAN", "program": "dft", "energy_above_hull_meV_per_atom": 21, "magnetic_order": "antiferromagnetic", "kind_of_order_is_decided_in_this_method": false}, "notes_on_the_results": {"notes": ["In the calculated order, spins are parallel out to 6.04 Å, and opposed in all of the V1–V1 pairs at 6.29 Å and in none of the V1–V2 pairs at 6.71 Å. An element's sites are numbered as they come in the structure. The real crystal's pattern can be another.", "Spin–orbit coupling is added to the collinear state by second variation. In r²SCAN the spin moments within atomic spheres are V1 ±0.62, V2 ±0.75, Ru1 ±0.11, Ru2 ±0.13, Ru3 ±0.12 μB.", "The easy axis comes out as c. Spins at right angles to it, along a, cost 0.0161 meV per magnetic atom more, so K = 0.074 MJ/m³, to within about 0.068 from the k-points and how they are summed. K is too near its error, so which direction is easier isn't settled.", "In meV per magnetic atom, the energy along a less that along c is made of −0.0089 from spin–orbit coupling in second variation with smearing, +0.0298 from removing the smearing and −0.0048 from the dipolar fields between the atoms (without a sample's shape). Half the change in each element's spin–orbit energy is Sc +0.0004, V +0.0096, Ru −0.0194. That splits what two elements cause together equally between them, and would add up to the first part if second order were exact. The shares leave out what removing the smearing adds, so they are at best a rough guide to which element causes the anisotropy.", "Orbital moments are means over a site's atoms, projected on orthogonalised (Löwdin) atomic orbitals, in second variation, and positive where parallel to the atom's spin.", "The dipolar part is summed over the spin density of the run without spin–orbit coupling. It leaves out each atom's field on itself, taking an atom to be all the points that lie nearest to it.", "In its projected form, r²SCAN sees the spin density only along the direction that is being tested, so a tilt of the spins away from that direction has no exchange field.", "The finest k-mesh has 4,374 points. The directions' energies are summed on it by tetrahedra, which have no smearing but converge more slowly with the k-mesh. The density, the spin and orbital moments and the elements' shares have a Gaussian smearing of 0.1 eV. The PAW data and the cutoff, of 495 eV, are the defaults of the DFT code.", "The remaining notes are on the crystal's structure and ground state.", "The magnetic order is undecided, since the lowest states are too close to rank with confidence."]}, "run_times": {"this_property": ["r²SCAN single point (20 atoms, 162 k-points, spin-polarised): 33 s on 8 vCPUs (Intel Xeon).", "NumPy and SciPy, dipolar sum over the spin density: 10 s on 8 vCPUs (Intel Xeon).", "r²SCAN single point with force-theorem magnetic anisotropy, continued from the converged state, 3 runs (20 atoms, 162 k-points, spin-polarised): from 1.7 min to 10 min (4,374-point k-mesh for the non-self-consistent bands) on 8 vCPUs (Intel Xeon), summing to 18 min.", "Together these used 2.5 vCPU-hours."]}}